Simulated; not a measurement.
{"material": "amorphous Ca₆₀Al₃₀Ga₁₀", "nominal_atomic_percent": {"Al": 30.0, "Ca": 60.0, "Ga": 10.0}, "how_its_cells_were_made": "The learned potential PET-MAD-S 1.6 cooled 6 melts of about 100 atoms (starting temperature 1400 to 1600 K) at 16 to 17 K/ps, with its pressure corrected to DFT's, to 45% of their starting temperature, and then to 300 K in a few ps. VASP, in r²SCAN at one k-point, without spin, then relaxed each glass's atoms and volume at 0 K. So fast a quench leaves more disorder than a real glass has, and the composition may really crystallise or unmix.", "cell": "Number 2 of 6. One cell's values scatter about the glass's.", "atoms_in_the_cell": {"Al": 30, "Ca": 60, "Ga": 10}, "structure": {"method": "A learned potential's quench, relaxed in r²SCAN by VASP.", "cubic_cell_side_angstrom": 14.483, "positions_angstrom": {"Al": [[0.5, 4.57, 12.41], [4.99, 8.61, 13.48], [7.35, 10.33, 8.6], [13.92, 8.64, 12.07], [10.65, 12.22, 5.91], [0.61, 8.78, 4.68], [7.64, 2.18, 6.47], [9.65, 2.14, 4.84], [13.12, 14.07, 13.65], [11.32, 13.28, 1.05], [1.41, 1.48, 11.62], [9.71, 7.63, 14.3], [6.49, 9.95, 3.18], [1.15, 0.08, 9.37], [4.77, 11.47, 13.51], [11.93, 5.41, 2.8], [1.41, 2.57, 14.06], [11.46, 8.97, 12.95], [7.44, 2.57, 9.18], [6.32, 0.74, 10.88], [2.73, 4.57, 8.34], [0.08, 6.11, 3.97], [13.49, 2.34, 12.8], [0.88, 11.42, 5.33], [11.97, 10.14, 10.55], [2.54, 3.88, 10.97], [6.08, 3.9, 0.53], [3.83, 6.94, 8.08], [4.41, 9.89, 1.29], [8.76, 14.25, 5.41]], "Ca": [[10.4, 12.19, 12.7], [9.35, 8.16, 2.97], [2.19, 9.65, 13.19], [1.99, 2.53, 6.12], [9.76, 9.19, 7.15], [3.93, 1.76, 9.16], [7.0, 14.16, 13.7], [10.41, 1.71, 7.81], [4.33, 2.07, 13.05], [3.78, 10.16, 4.7], [5.52, 4.33, 6.88], [3.31, 3.1, 2.28], [0.26, 4.81, 1.23], [7.12, 11.57, 5.75], [14.32, 3.18, 9.33], [9.58, 5.08, 5.44], [6.81, 3.68, 3.59], [10.07, 12.28, 8.99], [5.3, 5.1, 10.31], [1.4, 14.25, 3.7], [5.02, 8.98, 10.32], [11.76, 14.48, 3.98], [6.92, 14.04, 8.12], [2.96, 6.17, 5.11], [1.51, 11.09, 2.23], [12.96, 3.49, 5.22], [13.71, 13.99, 6.98], [12.64, 11.04, 3.54], [5.81, 7.01, 2.19], [8.89, 8.85, 11.05], [1.78, 6.89, 10.67], [12.97, 7.99, 1.44], [9.28, 4.78, 1.04], [2.93, 13.16, 7.04], [7.75, 3.15, 12.27], [3.68, 13.0, 10.74], [2.12, 7.69, 1.91], [6.35, 8.01, 6.37], [7.55, 10.09, 0.14], [8.72, 5.56, 8.96], [9.18, 11.86, 2.91], [7.02, 6.42, 13.36], [6.92, 12.01, 11.08], [10.61, 1.42, 13.76], [2.21, 9.69, 7.89], [1.83, 13.81, 14.13], [8.67, 0.86, 2.23], [12.2, 7.31, 5.38], [11.0, 3.53, 10.77], [13.4, 1.77, 1.53], [5.46, 0.66, 4.75], [12.19, 5.61, 13.52], [13.42, 11.1, 14.08], [0.26, 6.4, 7.41], [3.43, 5.59, 13.65], [0.16, 11.79, 10.69], [12.04, 6.96, 9.97], [5.17, 12.84, 2.01], [12.58, 0.14, 10.67], [13.11, 10.49, 7.36]], "Ga": [[5.74, 1.41, 1.51], [13.89, 13.29, 1.64], [9.05, 0.52, 10.78], [9.62, 5.95, 12.04], [5.01, 11.27, 8.14], [11.8, 4.72, 7.86], [10.91, 2.97, 2.82], [10.73, 10.12, 0.76], [0.58, 7.0, 13.69], [14.31, 8.94, 9.58]]}}, "density": {"method": "The volume that VASP's r²SCAN gave after the learned potential's quench.", "known_error": "Against 31 measured amorphous metals it was 3% high on average, and its root-mean-square error in a change was 9%.", "g_per_cm3": 2.14}, "resistivity": {"method": "Calculated by the Kubo–Greenwood formula, in r²SCAN without spin, by our plane-wave PAW DFT code, at 500 eV on a shifted 3×3×3 mesh. The formula's delta function is broadened to a half-width of 0.1 eV at 1/e of its height. The conductivity is averaged over the axes. The structure is VASP's relaxed one, with no thermal motion, so the temperature enters only by the Fermi function. Spin–orbit coupling, localisation beyond the cell, and a real sample's impurities, voids and surfaces are left out.", "known_error": "It narrowly missed our bar on 93 measured amorphous metals with under 40% of Mn, Fe and Co. It was about 10% low on average, and the root-mean-square error of the logarithm was 26% (32% among films), against 53% for one constant. By a split made afterwards, the 71 that are based on transition metals give 21% against 28%, with 83% of clearly different pairs in the right order, where our bar is 85%. All ten that measure over 300 µΩ cm came out at 0.4 to 0.7 of that. Only one of the 93 held nitrogen, and none was a boride or phosphide of an early transition metal.", "at_300_k_microohm_cm": 262.0, "at_other_broadenings_microohm_cm": {"0.05 eV": 289.0, "0.2 eV": 256.0, "0.4 eV": 237.0}, "notes_on_the_results": {"cautions": ["The ten checked alloys that were calculated at over 200 µΩ cm came out at 0.5 to 1.4 of their measured values, and mostly too low."]}}, "density_of_states": {"method": "Our sums over the same levels, in r²SCAN without spin, by our plane-wave PAW DFT code, each broadened by exp(−x²/s²) with s = 0.15 eV, and counting both spins.", "known_error": "It wasn't checked against measurements. A measured Sommerfeld coefficient is larger than the bare one, by the electrons' coupling to vibrations and spins.", "at_the_fermi_level_per_ev_and_atom": 0.61}, "run_times": ["r²SCAN ground state and Kubo–Greenwood sums in our DFT code (100 atoms): 364 s on 16 vCPUs (AMD EPYC)."]}